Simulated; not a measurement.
{"material": "amorphous In₈₅W₁₅ oxide", "family": "amorphous oxide semiconductors", "design": {"base": "In", "second": "W", "second_percent": 15, "third": null, "third_percent": 0, "fourth": null, "fourth_percent": 0}, "nominal_atomic_percent": {"In": 31.19, "O": 63.3, "W": 5.5}, "method": "One cell of this glass, which learned potentials quenched from the melt and DFT then relaxed. One cell's values scatter about the glass's. Springs kept the hot anions from pairing. So fast a quench leaves more disorder than a real glass has, and the composition may really crystallise or unmix. VASP then calculated the cells in r²SCAN+rVV10 at one k-point, without spin. A cell counts as relaxed if no force is over 0.15 eV/Å. A learned potential proposes how the ions follow a strain or a field, and directions in which it slides are pinned. That can leave one cell's modulus a fifth too high. The moduli are Voigt's averages, an upper bound. Neighbours are counted within 1.32 times the cation's usual distance to its three nearest anions, and their means are over the cations. The mean bond length averages each kind of bond's median. The formation energy is from the elements' crystals and molecules, whose runs had their own cutoff and k-meshes, with no correction. The electrons' responses are plain r²SCAN's. The spectrum is of independent electrons on a finer mesh, with the empty bands raised by HSE06's shift. Tauc's line is fitted where α is 30,000 to 200,000 per cm, and no gap is given where it ends well below the cells' lowest transitions. The index is at 633 nm, from ε∞ in a finite field, with that spectrum's dispersion.", "check_against_measurements": {"summary": "Against measurements on dense films and bulk glasses of oxides and oxynitrides, this method's mean error, and its root-mean-square error in a change, were: density 1% low and 5% (45 cases); Young's modulus 18% low and 21% (29 cases); index 1% high and 3% (34 cases); dielectric constant κ 3% low and 37% (76 cases); Tauc gap 13% low and 23% (31 cases, and 1 with no value). Over amorphous materials of all sorts, they were 1% high and 2% for 50 bond lengths, and 1% high and 13% for 53 coordination numbers. No formation energy or thermal conductivity was compared.", "properties": {"density": {"bar": "met", "least_change_taken_as_resolved": "12%"}, "Young's modulus": {"bar": "missed, with an error in a change of 21% (23% among films), against a bar of 11% and 64% for predicting no change", "least_change_taken_as_resolved": "26%"}, "refractive index": {"bar": "missed, with an error in a change of 4.1% among films, against a bar of 3.5% and 19% for predicting no change", "least_change_taken_as_resolved": "7%"}, "dielectric constant κ": {"bar": "missed, with an error in a change of 37% (45% among films), against a bar of 15% and 90% for predicting no change", "least_change_taken_as_resolved": "57%"}, "mean bond length": {"bar": "missed, with an error in a change of 2.7% among films, against a bar of 2% and 22% for predicting no change", "least_change_taken_as_resolved": "4%"}, "mean coordination number": {"bar": "missed, with an error in a change of 13% (15% among films), against a bar of 10% and 69% for predicting no change", "least_change_taken_as_resolved": "17%"}}}, "atoms_in_the_cell": {"In": 32, "O": 66, "W": 6}, "density_g_per_cm3": 7.138, "youngs_modulus_gpa": 118.984, "mean_coordination": 5.789, "mean_bond_length_angstrom": 2.133, "formation_energy_ev_per_atom": -1.921, "bulk_modulus_gpa": 110.232, "shear_modulus_gpa": 45.066, "failures": [], "structure_from_the_learned_potential": {"cubic_cell_side_angstrom": 11.106, "positions_angstrom": {"In": [[6.149, 6.403, 0.203], [2.268, 11.038, 4.441], [4.782, 9.464, 0.354], [10.136, 6.248, 4.463], [4.578, 9.182, 5.979], [8.248, 3.672, 10.813], [1.72, 7.81, 3.647], [7.573, 4.668, 3.667], [3.37, 4.97, 10.153], [10.021, 6.535, 1.306], [10.626, 10.394, 2.362], [8.004, 9.03, 1.044], [5.043, 1.761, 4.887], [0.493, 3.652, 10.831], [4.35, 7.659, 8.767], [4.97, 7.424, 3.338], [1.252, 6.626, 7.405], [2.169, 5.033, 2.257], [9.629, 4.118, 7.078], [4.647, 0.547, 7.789], [4.085, 5.368, 5.61], [7.862, 1.31, 2.958], [1.724, 10.216, 8.256], [5.15, 3.936, 2.123], [10.872, 1.103, 6.38], [6.076, 4.044, 8.195], [7.676, 0.898, 6.759], [10.774, 9.065, 5.982], [7.39, 9.496, 8.803], [7.857, 9.671, 4.681], [7.38, 6.846, 6.272], [9.263, 6.488, 9.339]], "O": [[2.683, 1.35, 7.986], [4.888, 2.06, 0.928], [8.166, 0.629, 8.867], [0.658, 7.194, 5.409], [5.956, 8.081, 1.62], [3.155, 6.192, 3.774], [3.601, 3.087, 5.951], [8.142, 4.561, 8.746], [1.415, 0.551, 2.307], [3.633, 7.852, 10.893], [6.368, 10.227, 7.136], [9.936, 8.57, 1.707], [3.769, 0.96, 3.315], [1.179, 10.711, 6.275], [8.54, 5.242, 5.562], [2.367, 6.789, 9.199], [4.045, 3.587, 8.622], [8.952, 3.187, 3.194], [3.732, 9.665, 8.068], [9.9, 2.358, 10.101], [1.717, 3.924, 9.155], [3.484, 11.012, 0.745], [6.252, 8.225, 4.954], [5.953, 5.295, 6.547], [6.527, 2.708, 9.9], [0.425, 3.406, 2.12], [0.452, 6.209, 2.815], [9.914, 4.894, 11.054], [6.444, 10.728, 0.782], [11.034, 7.286, 10.489], [9.316, 10.648, 6.091], [5.332, 0.34, 9.728], [8.175, 7.092, 11.095], [5.952, 2.088, 7.001], [10.538, 5.734, 7.874], [1.668, 5.418, 0.301], [8.785, 9.899, 10.325], [8.728, 6.202, 2.925], [7.814, 1.731, 0.786], [0.9, 1.793, 4.593], [5.281, 5.802, 9.464], [4.031, 0.094, 5.77], [5.621, 5.452, 3.747], [5.925, 8.56, 9.916], [6.959, 4.596, 1.117], [8.067, 7.671, 8.04], [4.287, 5.409, 0.962], [9.967, 1.043, 3.364], [3.535, 8.932, 4.045], [2.037, 2.276, 0.285], [10.966, 0.211, 8.686], [6.93, 0.508, 4.734], [0.665, 2.863, 7.161], [10.497, 0.194, 0.435], [0.649, 9.617, 3.97], [3.173, 3.228, 2.483], [2.362, 4.998, 6.781], [9.038, 8.019, 5.257], [10.83, 4.153, 4.793], [8.281, 10.295, 2.738], [1.723, 8.114, 1.484], [9.172, 2.287, 6.364], [1.575, 9.491, 10.246], [6.289, 2.813, 3.508], [0.524, 8.546, 7.796], [3.978, 7.309, 6.695]], "W": [[9.741, 0.492, 9.954], [1.656, 7.828, 10.833], [6.152, 1.293, 11.034], [2.854, 1.356, 1.617], [2.454, 3.171, 7.536], [10.778, 2.789, 3.608]]}}, "structure_relaxed_by_dft": {"cubic_cell_side_angstrom": 11.071, "positions_angstrom": {"In": [[6.128, 6.369, 0.205], [2.27, 11.005, 4.444], [4.775, 9.427, 0.342], [10.124, 6.213, 4.459], [4.55, 9.146, 5.972], [8.247, 3.672, 10.807], [1.724, 7.794, 3.63], [7.581, 4.656, 3.584], [3.354, 4.941, 10.105], [10.027, 6.53, 1.304], [10.588, 10.38, 2.377], [8.0, 8.994, 1.022], [5.034, 1.759, 4.878], [0.503, 3.632, 10.801], [4.332, 7.622, 8.722], [4.97, 7.402, 3.334], [1.255, 6.628, 7.378], [2.191, 5.018, 2.24], [9.606, 4.083, 7.094], [4.578, 0.548, 7.769], [4.072, 5.319, 5.575], [7.841, 1.313, 2.957], [1.669, 10.211, 8.248], [5.154, 3.886, 2.102], [10.797, 1.105, 6.305], [6.054, 4.033, 8.177], [7.619, 0.883, 6.796], [10.723, 9.037, 5.973], [7.396, 9.419, 8.775], [7.821, 9.646, 4.672], [7.367, 6.788, 6.226], [9.255, 6.468, 9.311]], "O": [[2.608, 1.345, 7.953], [4.969, 1.947, 1.008], [7.975, 0.715, 9.044], [0.669, 7.191, 5.393], [5.944, 8.053, 1.614], [3.158, 6.179, 3.757], [3.57, 3.059, 5.912], [8.132, 4.543, 8.727], [1.369, 0.636, 2.261], [3.636, 7.797, 10.88], [6.329, 10.203, 7.166], [9.929, 8.564, 1.694], [3.774, 0.934, 3.306], [1.143, 10.68, 6.26], [8.536, 5.183, 5.525], [2.367, 6.767, 9.161], [3.998, 3.583, 8.557], [8.983, 3.176, 3.088], [3.675, 9.617, 8.029], [9.887, 2.393, 10.058], [1.671, 3.941, 9.096], [3.455, 10.92, 0.789], [6.226, 8.202, 4.953], [5.935, 5.259, 6.519], [6.435, 2.812, 9.942], [0.458, 3.39, 2.049], [0.472, 6.18, 2.815], [9.905, 4.904, 11.025], [6.519, 10.629, 0.631], [10.999, 7.288, 10.446], [9.237, 10.591, 6.151], [5.151, 0.419, 9.727], [8.138, 7.075, 11.051], [5.914, 2.085, 7.008], [10.508, 5.73, 7.825], [1.668, 5.436, 0.293], [8.846, 9.812, 10.232], [8.722, 6.221, 2.91], [7.856, 1.708, 0.765], [0.953, 1.783, 4.575], [5.274, 5.777, 9.424], [4.018, 0.093, 5.76], [5.62, 5.43, 3.723], [5.89, 8.534, 9.854], [6.974, 4.593, 1.169], [8.046, 7.611, 7.993], [4.284, 5.354, 0.941], [9.925, 1.014, 3.5], [3.526, 8.924, 4.036], [2.156, 2.311, 0.235], [10.85, 0.238, 8.648], [6.896, 0.505, 4.743], [0.589, 2.869, 7.128], [10.444, 0.233, 0.466], [0.655, 9.602, 3.955], [3.188, 3.205, 2.501], [2.321, 4.975, 6.717], [9.011, 7.991, 5.22], [10.832, 4.115, 4.739], [8.232, 10.272, 2.724], [1.708, 8.102, 1.49], [9.086, 2.271, 6.374], [1.597, 9.474, 10.218], [6.305, 2.8, 3.513], [0.475, 8.527, 7.802], [3.947, 7.26, 6.654]], "W": [[9.667, 0.51, 9.961], [1.665, 7.797, 10.801], [6.188, 1.271, 10.939], [2.875, 1.35, 1.61], [2.396, 3.168, 7.493], [10.791, 2.764, 3.556]]}}, "run_times": ["melt and quench on the learned potential PET-MAD-S 1.6 (with VASP's single points, to correct its pressure), 5 runs (100 to 104 atoms): 1,986 to 6,900 s each on 16 vCPUs (AMD EPYC, Intel Xeon).", "r²SCAN+rVV10 relaxation in VASP, 6 runs (100 to 104 atoms): 1,309 to 14,535 s each on 16 vCPUs (AMD EPYC, Intel Xeon).", "r²SCAN response to a field in VASP, 4 runs (100 to 104 atoms): 1,227 to 4,036 s each on 16 vCPUs (AMD EPYC, Intel Xeon).", "r²SCAN+rVV10 force constants in VASP, 4 runs (100 to 104 atoms): 999 to 2,073 s each on 16 vCPUs (AMD EPYC, Intel Xeon).", "r²SCAN+rVV10 elastic constants in VASP, 6 runs (100 to 104 atoms): 1,364 to 2,264 s each on 16 vCPUs (AMD EPYC, Intel Xeon).", "HSE06 levels in VASP, 4 runs (100 to 104 atoms): 266 to 550 s each on 16 vCPUs (AMD EPYC).", "r²SCAN optical spectrum in VASP, 4 runs (100 to 104 atoms): 1,418 to 1,960 s each on 16 vCPUs (AMD EPYC).", "melt and quench on the learned potential PET-MAD-S 1.6 (100 atoms): 3,240 s on 16 vCPUs (Intel Xeon)."]}